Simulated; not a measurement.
{"title": "B(C₂H₅)₃(g) → B(C₂H₅)₂* + C₂H₅*, at an adatom and the nearest rest atom (bare Al and bare Al) on AlN(0001)-2×2 with Al adatoms", "sort": "dissociative adsorption", "process": "epitaxy on AlN from the vapour, or its doping, pretreatment or contamination", "equation": "B(C₂H₅)₃(g) → B(C₂H₅)₂* + C₂H₅*", "surface": "AlN(0001)-2×2 with Al adatoms: the face that ends in Al, with one adatom over a second-layer atom (the T4 site) and one rest atom in each 2×2 unit. It is clean. The site is an adatom and the nearest rest atom (Al and Al), which are bare. In the equation, * marks a group on the surface.", "molecules": ["triethylborane"], "series": [{"series": "dissociative adsorption, as the reaction changes (crystal: AlN; face: (0001)-2×2 with metal adatoms; cover of the other sites: none; at an adatom and the nearest rest atom (bare Al and bare Al))", "what_changes": "the reaction", "here": "B(C₂H₅)₃(g) → B(C₂H₅)₂* + C₂H₅*"}, {"series": "dissociative adsorption, as the crystal changes (reaction: B(C₂H₅)₃(g) → B(C₂H₅)₂* + C₂H₅*; face: (0001)-2×2 with metal adatoms; cover of the other sites: none; site: an adatom and the nearest rest atom)", "what_changes": "the crystal", "here": "AlN, at an adatom and the nearest rest atom (bare Al and bare Al)"}, {"series": "dissociative adsorption, as the face changes (reaction: B(C₂H₅)₃(g) → B(C₂H₅)₂* + C₂H₅*; crystal: AlN; cover of the other sites: none)", "what_changes": "the face", "here": "(0001)-2×2 with metal adatoms, at an adatom and the nearest rest atom (bare Al and bare Al)"}], "method": {"slab": "The slab has 8 atomic layers, and was built at the bulk's r²SCAN+rVV10 lattice constants. Its lowest two layers are held, as is the underside's ending of H on three dangling bonds in four and BF₃ on the fourth. The top's reconstruction and cover were chosen, and weren't tested against others. For this record DFT relaxed all but the 45 held atoms of the slab's 120 (Al₅₁B₃N₄₈H₉F₉), in a periodic cell of 10.75 by 10.75 Å at 120° (1.00 nm²) that is 30 Å high. Any DFT that went into making the slab beforehand, as for its lattice constants, was done in our DFT code, another plane-wave PAW code.", "dft": "Plane-wave PAW DFT in VASP 6.6.1, with a cutoff of 500 eV, a 2×2 mesh of k-points shifted from Γ by 0.5 and 0.5 of a step, Gaussian smearing of 0.02 eV and a dipole correction. Each gas is one molecule in a box, at the same cutoff. The PAW datasets are VASP's Al, B_GW, C_GW_new, F_GW_new, H_GW and N_GW_new, whose projectors are applied in real space on slabs. Structures were converged on r²SCAN+rVV10's own forces, to 0.03 eV/Å unless a doubt says otherwise, by our optimiser, in which a learned potential only chooses the next point. Each energy is then a single point from a fresh start, with its total moment held at a whole number. Where a closed shell on a slab had orbitals that polarise easily, or a narrow gap, a start with opposed moments was tried too, and a triplet if that won, if the gap was narrow or, in r²SCAN+rVV10, if one atom had filled and empty levels close together. A molecule with a small gap was tried at other total moments. Other methods began from r²SCAN+rVV10's moments, and on a slab kept an open shell's total. The lowest state is given, and that search can miss a lower one. The values in HSE06-D3(BJ), rev-vdW-DF2 and RPBE are such single points on r²SCAN+rVV10's structures, and not those methods' own minima or saddles. RPBE has no dispersion term, so can put a state that dispersion binds, as it does a large adsorbed molecule, far too high. Short launches in RPBE start each run, seed its spins, and print the charges of r²SCAN+rVV10's orbitals, which they then hold still. Their energies and forces, of which VASP can warn, aren't used.", "search": "Paths were searched with the potential PET-MAD (PET-MAD-S 1.6, learned from r²SCAN without spin), with D3(BJ) added. From 2 choices of reacting atoms it relaxed 112 poses with the bonds half made, tried to climb from 18 of them to saddles, and drove the bonds from 10 other starts, and found 10 paths, repeats included. The choices were of these sorts: B(C₂H₅)₂ goes to the Al adatom and C₂H₅ to the Al rest atom; B(C₂H₅)₂ goes to the Al rest atom and C₂H₅ to the Al adatom. 3 of the lowest paths were then tried in DFT. The record gives one that runs downhill from the gas if there is one, and otherwise the lowest, preferring those without side reactions. Each saddle has a negative curvature in DFT, and was followed down on both sides. A lower path, or another reaction altogether, may exist. Any barrier between the gas and the path's start wasn't searched for in DFT.", "zero_point_terms": "They are harmonic, from the vibrations of 15 atoms at and around the reacting bonds, with all the others held. Each is for r²SCAN+rVV10's own states, and needn't suit a method whose value is between others. None is given for a value whose free molecule isn't wholly among those atoms. DFT's are from central differences of 0.03 Å, which soften the turning of an X–H, so that a free H₂'s or HF's reads up to about 200i cm⁻¹. "}, "known_errors": ["This sort of step missed our check against measurements. Against 3 measured activation energies of hydrides' and HCl's sticking on Si(001) and Ge(001), with zero-point terms added and the lowest of our mechanisms for each, r²SCAN+rVV10 was off by 0.33 eV on average (98% of their mean size), and too low in each. On the same structures the error was 0.26 eV (77%) in HSE06-D3(BJ), 0.21 eV (62%) in rev-vdW-DF2, 0.19 eV (57%) in RPBE. An apparent activation energy of sticking is only a rough measure of the saddle's energy from the gas. These checks, and any counts of repeated searches, are from calculations in our DFT code, another code. On our DFT code's structures for 81 cases, VASP's barriers and energies differed from that code's by a mean 0.016 eV in r²SCAN+rVV10 (1.4% of their mean size), by 0.009 eV or less in HSE06-D3(BJ) and RPBE (under 1%), and by 0.031 eV in rev-vdW-DF2 (3%). In the 38 quickest of 64 cases that were repeated whole, r²SCAN+rVV10's values differed by a median 0.013 eV (1%). But three of those searches ended with another path or site, and had values up to fourfold, or 1.5 eV, apart.", "In 94 random steps of this kind, a second search with two to four times the tries found a path more than 0.1 eV lower, or one with no barrier, in 6, where barriers averaged 1.0 eV. Six slower ones hadn't ended, and neither search can find a mechanism that wasn't among its routes.", "In our DFT code, a finer k-mesh moved barriers and reaction energies by under 0.01 eV on average (under 1%), and by 0.17 eV at most.", "Energies are electronic ones, extrapolated to no smearing, with no zero-point, thermal or entropy terms and no spin–orbit coupling. They hold for this slab and coverage, and the slab's size wasn't varied for this case."], "reacting_bonds": {"site_and_mechanism": "B(C₂H₅)₂ goes to the Al adatom and C₂H₅ to the Al rest atom", "bonds_to_form": ["B121–Al119", "C122–Al3"], "bonds_to_break": ["B121–C122"]}, "outcome": "One saddle was found on the path.", "values": [{"quantity": "barrier", "definition": "The energy of the saddle less that of the path's start.", "eV": {"r²SCAN+rVV10": 0.72, "HSE06-D3(BJ)": 0.75, "rev-vdW-DF2": 0.71, "RPBE": 0.72}, "agreement": "The slab's 3 methods with dispersion span 0.04 eV, or 6% of r²SCAN+rVV10's value.", "zero_point_term_to_add_eV": {"r²SCAN+rVV10": -0.07}}, {"quantity": "saddle's energy from the gas", "definition": "The energy of the saddle less that of the reactants apart. It's negative where the saddle lies below the gas's level.", "eV": {"r²SCAN+rVV10": -0.68, "HSE06-D3(BJ)": -0.98, "rev-vdW-DF2": -0.58, "RPBE": 0.99}, "agreement": "The slab's 3 methods with dispersion agree on the sign, and span 0.40 eV, or 59% of r²SCAN+rVV10's value. RPBE, without dispersion, has the opposite sign to r²SCAN+rVV10."}, {"quantity": "reverse barrier", "definition": "The energy of the saddle less that of the path's end.", "eV": {"r²SCAN+rVV10": 0.45, "HSE06-D3(BJ)": 0.38, "rev-vdW-DF2": 0.43, "RPBE": 0.49}, "agreement": "The slab's 3 methods with dispersion span 0.07 eV, or 16% of r²SCAN+rVV10's value.", "zero_point_term_to_add_eV": {"r²SCAN+rVV10": -0.05}}, {"quantity": "largest rise", "definition": "Each method's own largest rise from one state to a later one, between the reactants and the products, among the states that it calculated. In r²SCAN+rVV10 it's from the path's start to the saddle.", "eV": {"r²SCAN+rVV10": 0.72, "HSE06-D3(BJ)": 0.75, "rev-vdW-DF2": 0.71, "RPBE": 0.99}, "agreement": "The slab's 3 methods with dispersion span 0.04 eV, or 6% of r²SCAN+rVV10's value.", "zero_point_term_to_add_eV": {"r²SCAN+rVV10": -0.07}}, {"quantity": "adsorption energy", "definition": "The energy of the path's start less that of the reactants apart. It's negative where the gas binds, before it reacts. Only places near the reacting sites were searched.", "eV": {"r²SCAN+rVV10": -1.4, "HSE06-D3(BJ)": -1.73, "rev-vdW-DF2": -1.29, "RPBE": 0.27}, "agreement": "The slab's 3 methods with dispersion agree on the sign, and span 0.44 eV, or 31% of r²SCAN+rVV10's value. RPBE, without dispersion, has the opposite sign to r²SCAN+rVV10."}, {"quantity": "reaction energy", "definition": "The energy of the path's end less that of the reactants apart. It's negative where the step releases energy. The product is the minimum in which this path ends, and may not be the lowest.", "eV": {"r²SCAN+rVV10": -1.13, "HSE06-D3(BJ)": -1.36, "rev-vdW-DF2": -1.01, "RPBE": 0.5}, "agreement": "The slab's 3 methods with dispersion agree on the sign, and span 0.35 eV, or 31% of r²SCAN+rVV10's value. RPBE, without dispersion, has the opposite sign to r²SCAN+rVV10."}], "rate_constants": {"about": "log₁₀ of rates in s⁻¹ over one saddle at one site, by harmonic transition-state theory. Each takes its method's energies, and r²SCAN+rVV10's quantum vibrations of the atoms that the zero-point terms cover, with those under 50 cm⁻¹ raised to that. The spread is that of the methods with dispersion. It isn't the whole error, since tunnelling, other paths, anharmonic motion and the other atoms' entropy are left out. None is given where a barrier is too low for the theory, or from a molecule that the method binds by under 3kT. They haven't been checked against measurements, and aren't rates of growth or etching.", "tables": [{"of": "From the path's start over the saddle. The molecule can desorb instead, so this doesn't rank gases by how readily they react.", "rates": [{"celsius": 1100, "log10_per_second": {"r²SCAN+rVV10": 10.9, "HSE06-D3(BJ)": 10.8, "rev-vdW-DF2": 11.0, "RPBE": null}, "spread_in_decades": 0.2}, {"celsius": 1350, "log10_per_second": {"r²SCAN+rVV10": 11.3, "HSE06-D3(BJ)": 11.2, "rev-vdW-DF2": 11.4, "RPBE": null}, "spread_in_decades": 0.2}, {"celsius": 1600, "log10_per_second": {"r²SCAN+rVV10": 11.6, "HSE06-D3(BJ)": 11.5, "rev-vdW-DF2": 11.7, "RPBE": null}, "spread_in_decades": 0.2}]}, {"of": "Backwards from the path's end over the saddle.", "rates": [{"celsius": 1100, "log10_per_second": {"r²SCAN+rVV10": 11.5, "HSE06-D3(BJ)": 11.8, "rev-vdW-DF2": 11.6, "RPBE": 11.4}, "spread_in_decades": 0.3}, {"celsius": 1350, "log10_per_second": {"r²SCAN+rVV10": 11.8, "HSE06-D3(BJ)": 12.0, "rev-vdW-DF2": 11.8, "RPBE": 11.6}, "spread_in_decades": 0.2}, {"celsius": 1600, "log10_per_second": {"r²SCAN+rVV10": 11.9, "HSE06-D3(BJ)": 12.1, "rev-vdW-DF2": 12.0, "RPBE": 11.8}, "spread_in_decades": 0.2}]}]}, "notes": ["HSE06-D3(BJ)'s exact exchange is on VASP's coarser grid (PRECFOCK = Fast). "], "states": {"about": "All of these are r²SCAN+rVV10's, unless a key names another method. An atom's number is its place in the cell, and a bonded neighbour is any atom within about 1.3 times the sum of the covalent radii, which at a saddle can be a mere contact. Energies count from the surface before the step, with any arriving gas far away. An imaginary wavenumber is from DFT's curvature along a direction that the optimiser's model gave, so its size is roughly a lower limit. Stiff vibrations are the harmonic ones above 1300 cm⁻¹, of the atoms around the reacting bonds alone. A slab's gap and edges are those of the whole thin slab at its k-points, surface states and underside included, so they aren't the material's own. Those points omit Γ, so they can overstate even the slab's gap, and serve only to compare states. Where a molecule has no bound empty level, its LUMO is a state of its box. The dipole is the whole cell's, and is positive where its positive end is on top. Bader's charges are from VASP's smooth valence density, in basins that critic2 found, and in tests lay up to 0.23 e from those of our DFT code (about 6% of Si's, and 10% of H's). Bader's charges are left out where their basins were doubtful, and on a slab with covalent bonds between like atoms, where their signs can mislead. Hirshfeld's are on another scale, and are usually several times smaller. ", "in_order": [{"state": "the surface before the step", "is": "a minimum", "bonded_neighbours_Å": {"Al3": "N17 1.86, N13 1.86, N15 1.86", "Al119": "Al4 2.53, Al6 2.53, Al1 2.53"}, "hirshfeld_charges_e": {"Al3": 0.49, "Al119": -0.02}, "gap_eV": {"r²SCAN+rVV10": 1.51, "HSE06-D3(BJ)": 1.88}, "band_edges_from_the_vacuum_eV": {"r²SCAN+rVV10": {"highest_filled": -4.51, "lowest_empty": -3.0}, "HSE06-D3(BJ)": {"highest_filled": -4.66, "lowest_empty": -2.78}}, "dipole_e_Å": 0.68}, {"state": "the arriving gas", "is": "a molecule of BC₆H₁₅", "lengths_Å": {"B121–C122": 1.57}, "stiff_vibrations_per_cm": [1466, 2998, 3042], "bonded_neighbours_Å": {"B121": "C136 1.57, C129 1.57, C122 1.57", "C122": "H127 1.10, H128 1.10, C123 1.54, B121 1.57"}, "bader_charges_e": {"B121": 2.0, "C122": -0.56}, "hirshfeld_charges_e": {"B121": 0.19, "C122": -0.14}, "homo_lumo_gap_eV": {"r²SCAN+rVV10": 5.9, "HSE06-D3(BJ)": 6.75}}, {"state": "the path's start", "is": "a minimum", "energy_eV": -1.4, "lengths_Å": {"B121–Al119": 2.18, "C122–Al3": 2.44, "B121–C122": 1.66}, "stiff_vibrations_per_cm": [1491, 2711, 2835], "bonded_neighbours_Å": {"Al3": "N15 1.88, N17 1.88, N13 1.88, C122 2.44", "Al119": "H135 1.97, C129 2.16, B121 2.18, Al1 2.51, Al4 2.51", "B121": "C136 1.62, C122 1.66, C129 1.73, Al119 2.18, Al6 2.45", "C122": "H128 1.12, H127 1.12, C123 1.53, B121 1.66, Al3 2.44"}, "hirshfeld_charges_e": {"Al3": 0.46, "Al119": 0.07, "B121": -0.04, "C122": -0.1}, "gap_eV": {"r²SCAN+rVV10": 1.48, "HSE06-D3(BJ)": 1.91}, "dipole_e_Å": 1.01, "other_bonds_since_the_reactants": "Al6–B121, Al119–C129 and Al119–H135 formed"}, {"state": "the saddle", "is": "a saddle", "energy_eV": -0.68, "lengths_Å": {"B121–Al119": 2.18, "C122–Al3": 2.09, "B121–C122": 2.06}, "angles_deg": {"C122–B121–Al119": 107, "B121–C122–Al3": 114}, "imaginary_wavenumber_per_cm": 458, "stiff_vibrations_per_cm": [2806, 3009], "bonded_neighbours_Å": {"Al3": "N15 1.91, N13 1.92, N17 1.94, C122 2.09", "Al119": "H135 1.96, B121 2.18, C129 2.21, Al4 2.50, Al1 2.51", "B121": "C136 1.60, C129 1.68, Al119 2.18, Al6 2.46", "C122": "H127 1.10, H128 1.10, C123 1.51, Al3 2.09"}, "hirshfeld_charges_e": {"Al3": 0.4, "Al119": 0.08, "B121": 0.02, "C122": -0.15}, "gap_eV": {"r²SCAN+rVV10": 1.52, "HSE06-D3(BJ)": 1.95}, "dipole_e_Å": 1.08, "other_bonds_since_the_reactants": "Al6–B121, Al119–C129 and Al119–H135 formed"}, {"state": "the path's end", "is": "a minimum", "energy_eV": -1.13, "lengths_Å": {"B121–Al119": 2.08, "C122–Al3": 2.01, "B121–C122": 3.11}, "stiff_vibrations_per_cm": [1378, 2944, 2995], "bonded_neighbours_Å": {"Al3": "N15 1.94, N13 1.96, N17 1.97, C122 2.01", "Al119": "H135 1.95, B121 2.08, C129 2.24, Al4 2.50, Al1 2.54", "B121": "C136 1.56, C129 1.64, Al119 2.08, Al6 2.32", "C122": "H128 1.10, H127 1.10, C123 1.53, Al3 2.01"}, "hirshfeld_charges_e": {"Al3": 0.38, "Al119": 0.09, "B121": 0.02, "C122": -0.2}, "gap_eV": {"r²SCAN+rVV10": 1.26, "HSE06-D3(BJ)": 1.66}, "dipole_e_Å": 1.1, "other_bonds_since_the_reactants": "Al6–B121, Al119–C129 and Al119–H135 formed"}]}, "structures": {"about": "Positions in Å of the reacting groups and the atoms that hold them, with the vacuum along +z. The slab is periodic in its plane, so two bonded atoms may be printed a cell apart. The minima and saddles are r²SCAN+rVV10's.", "the path's start": "Al1 3.63 0.00 16.10; Al3 0.90 1.55 16.08; Al4 6.24 1.58 16.12; Al6 3.61 3.00 16.21; N13 1.81 0.01 15.50; N15 -0.90 1.57 15.53; N17 1.80 3.11 15.54; Al119 4.61 1.28 18.01; B121 2.98 2.62 18.55; C122 1.50 1.88 18.42; C123 0.72 1.51 19.68; H124 -0.31 1.23 19.44; H125 1.19 0.67 20.20; H126 0.69 2.35 20.38; H127 0.83 2.60 17.88; H128 1.61 0.90 17.88; C129 3.86 2.00 19.91; C130 4.97 2.86 20.51; H131 5.45 2.35 21.35; H132 5.76 3.09 19.78; H133 4.58 3.81 20.88; H134 3.04 1.88 20.62; H135 4.21 0.92 19.91; C136 2.92 4.22 18.79; C137 2.11 4.71 19.99; H138 2.19 5.80 20.11; H139 1.04 4.49 19.87; H140 2.43 4.25 20.93; H141 3.92 4.65 18.84; H142 2.46 4.75 17.93", "the saddle": "Al1 3.61 0.00 16.09; Al3 0.87 1.53 16.21; Al4 6.26 1.57 16.09; Al6 3.60 3.02 16.18; N13 1.80 0.00 15.50; N15 -0.91 1.56 15.52; N17 1.80 3.10 15.55; Al119 4.67 1.26 17.99; B121 3.15 2.71 18.58; C122 1.31 1.83 18.24; C123 0.56 1.36 19.46; H124 -0.52 1.50 19.32; H125 0.74 0.30 19.63; H126 0.85 1.90 20.37; H127 1.16 2.89 17.98; H128 2.21 1.25 17.95; C129 3.80 1.93 19.91; C130 4.88 2.71 20.68; H131 5.30 2.11 21.49; H132 5.71 3.00 20.02; H133 4.48 3.62 21.11; H134 2.92 1.77 20.55; H135 4.14 0.86 19.83; C136 2.92 4.24 18.95; C137 2.02 4.55 20.14; H138 1.98 5.62 20.34; H139 0.99 4.22 19.94; H140 2.35 4.04 21.06; H141 3.90 4.70 19.09; H142 2.50 4.83 18.11", "the path's end": "Al1 3.59 0.02 16.05; Al3 0.85 1.53 16.31; Al4 6.28 1.56 16.05; Al6 3.62 3.03 16.17; N13 1.79 0.01 15.52; N15 -0.91 1.57 15.52; N17 1.81 3.09 15.58; Al119 4.74 1.20 17.99; B121 3.79 2.98 18.49; C122 1.05 1.52 18.32; C123 -0.05 1.47 19.38; H124 -0.89 2.15 19.15; H125 -0.49 0.47 19.45; H126 0.33 1.73 20.38; H127 1.63 2.44 18.50; H128 1.75 0.70 18.53; C129 4.37 2.34 19.88; C130 5.49 3.20 20.47; H131 5.73 2.90 21.49; H132 6.40 3.11 19.86; H133 5.22 4.26 20.47; H134 3.50 2.28 20.55; H135 4.75 1.28 19.93; C136 3.10 4.36 18.76; C137 2.40 4.63 20.08; H138 1.98 5.65 20.08; H139 1.57 3.93 20.24; H140 3.07 4.56 20.94; H141 3.87 5.13 18.58; H142 2.35 4.61 17.98"}, "run_times": ["relaxations with the learned potential PET-MAD and D3(BJ) (120 atoms): 44 s on 8 vCPUs (AMD EPYC).", "search for the step's paths with the learned potential PET-MAD and D3(BJ) (142 atoms): 3,541 s on 16 vCPUs (AMD EPYC).", "r²SCAN+rVV10 relaxation in VASP, with the learned potential PET-MAD choosing the steps, 4 runs (120 to 142 atoms): 699 to 1,387 s each on 32 vCPUs (AMD EPYC, Intel Xeon).", "r²SCAN+rVV10 single point in VASP, after a rough start in RPBE, 7 runs (120 to 142 atoms): 461 to 2,658 s each on 32 vCPUs (AMD EPYC, Intel Xeon).", "r²SCAN+rVV10 relaxation of a molecule in VASP, with the learned potential PET-MAD choosing the steps (22 atoms): 557 s on 8 vCPUs (AMD EPYC).", "r²SCAN+rVV10 single point of a molecule in VASP, after a rough start in RPBE (22 atoms): 169 s on 8 vCPUs (AMD EPYC).", "r²SCAN+rVV10 search for saddles and their ends in VASP, with the learned potential PET-MAD choosing the steps (142 atoms): 11,241 s on 32 vCPUs (AMD EPYC).", "rev-vdW-DF2 single point of a molecule in VASP, after a rough start in RPBE (22 atoms): 82 s on 8 vCPUs (AMD EPYC).", "RPBE single point of a molecule in VASP, after a rough start in RPBE (22 atoms): 58 s on 8 vCPUs (AMD EPYC).", "HSE06-D3(BJ) single point of a molecule in VASP, after a rough start in RPBE (22 atoms): 82 s on 8 vCPUs (AMD EPYC).", "rev-vdW-DF2 single point in VASP, after a rough start in RPBE, 4 runs (120 to 142 atoms): 364 to 443 s each on 16 vCPUs (AMD EPYC, Intel Xeon).", "RPBE single point in VASP, after a rough start in RPBE, 4 runs (120 to 142 atoms): 320 to 385 s each on 16 vCPUs (AMD EPYC).", "HSE06-D3(BJ) single point in VASP, after a rough start in RPBE, 4 runs (120 to 142 atoms): 3,124 to 6,529 s each on 32 vCPUs (AMD EPYC, Intel Xeon).", "r²SCAN+rVV10 force constants by finite differences in VASP, 4 runs (120 to 142 atoms): 7,122 to 17,142 s each on 32 vCPUs (AMD EPYC).", "r²SCAN+rVV10 force constants by finite differences in VASP (22 atoms): 3,122 s on 8 vCPUs (AMD EPYC)."]}